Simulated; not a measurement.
{"property": "core-level binding energies and their shifts (XPS)", "surface": "α-quartz SiO₂(0001) with 9.7 geminal silanols per nm²", "species": "AlMe2Cl (chlorodimethylaluminium), adsorbed whole. Its Al is bonded to 1 O of the surface. It accepts 1 hydrogen bond.", "structure_from": "r²SCAN+rVV10 in our DFT code relaxed it, after a search with a learned potential. It's the lowest structure found in which the adsorbate stays whole, and its reactions, which may lead lower, weren't searched for. In that functional it lies at -1.34 eV from the clean slab and the free adsorbate.", "series": ["Core levels after adsorption of the methylaluminium chlorides on α-quartz SiO₂(0001) with 9.7 geminal silanols per nm², changing the number of Cl", "Core levels after adsorption of compounds of Al on α-quartz SiO₂(0001) with 9.7 geminal silanols per nm², changing the ligands", "Core levels after adsorption of AlMe2Cl on hydroxylated SiO₂, changing its form and face", "Core levels after adsorption of AlMe2Cl on α-quartz SiO₂(0001), changing how the surface is ended"], "slab": "The slab was cut from the bulk crystal, with five planes of Si. Its lowest layers are held at the bulk's places, and their cut bonds are capped with OH. Its top was annealed with the learned potential PET-MAD-S 1.6, and r²SCAN+rVV10 then chose among several forms. Here its cell has 35 Si, 84 O, 34 H, Al, 2 C and Cl in all, on 1.44 nm², which makes 0.70 of the added species per nm².", "definition": "A binding energy is the energy that takes one electron out of that atom's core shell, with the other electrons relaxed and the nuclei held, as in the main line of an X-ray photoelectron spectrum (XPS). It counts from the clean face's vacuum level, with the substrate's own lines held where they are on the clean face, as spectra are aligned in practice. A measured spectrum counts from the sample's Fermi level, and so lies several eV lower, so it's the distances between the lines here, the substrate's included, that compare with one. A shift is this line less the other, so that a positive one is a higher binding energy. Its initial-state part is the change in the depth of the shell's Kohn–Sham level without a hole, and its final-state part is the rest, which is negative where the hole is better screened. Satellites, multiplets and vibrations are left out.", "method": "Plane-wave PAW DFT in VASP 6.6.1, in r²SCAN, HSE06 and PBEsol, all on that one structure, with a cutoff of 450 eV, real-space projectors, Gaussian smearing of 0.05 eV, the Γ point, and the Coulomb kernel cut off across the vacuum. The PAW files are Si_GW, O, H, Al_GW, C and Cl_GW. Each energy is the difference of two self-consistent total energies, with and without the hole (ΔSCF). The hole is spherical and has no spin, and the rest of the core is frozen. The runs have no spin. The electron leaves the slab. Our own classical correction turns the thin slab, with a hole in every cell, into a thick solid with one hole. It treats the hole as a charge in a layered dielectric (after Komsa and Pasquarello, Phys. Rev. Lett. 110, 095505, 2013), whose permittivity is the slab's own answer to a field in r²SCAN. With a hole the bands' fillings are held, with few or no empty bands, so VASP's warnings of too few bands and of their order are expected. The energy is minimised until a step gains under 3 meV, or for at most 16 steps (twice, if those still gain over 30), in PBEsol from the ground state's orbitals, and then in each other functional from the last one's. That aims at the state which grows out of the ground state, though where the hole pulls an empty level down, electrons can drift into it. Charges are Bader's, from critic2, and count the hole's own. They're only a rough guide to a shift, since a hole makes its atom's basin swell, and the border between two atoms of one element moves easily. So a species' gain of Bader electrons overstates what the hole draws from the slab, most of all where its atom is bonded to the surface. A bond here is a distance within about 0.4 Å of the sum of two covalent radii.", "scale": "The calculation gives only differences, so each functional is made to match one measured line of each element, which no shift depends on: Al 2p3/2 at 72.7 eV from the Fermi level in aluminium (as given by Preobrajenski et al., 2021), with HSE06 made to match r²SCAN on AlCl3 gas instead; Cl 2p3/2 at 207.39 eV in HCl gas (as given by Beach, 1985); C 1s at 290.84 eV in CH4 gas (as given by Wang and Chong, 2025); O 1s at 539.9 eV in H2O gas (as given by Ozaki et al., 2016); Si 2p3/2 at 107.1 eV in SiH4 gas (our estimate from the 107.3 eV that Ozaki et al., 2016 give for Si 2p, which we take for the doublet's centre). ", "known_errors": "Our lab check was on OH, water and small molecules on oxides, half of them on TiO₂. r²SCAN missed 14 measured shifts between two lines of one element in one sample by 0.30 eV on average, or 11% of their mean size (HSE06 by 0.31 eV and PBEsol by 0.29 eV), and by 1.1 at most, and had the right sign in 14 of the 14 of 0.2 eV or more. It missed 4 distances between lines of unlike elements by 0.34 eV on average, or 0.16% (HSE06 by 0.26 eV and PBEsol by 0.53 eV), and by 0.5 at most. That met our own marks. It had no case like this one, with such a species on this sort of substrate, so these values' errors may be larger. The scale of Al is set in a metallic crystal, and carries over to other materials less well. On such scales r²SCAN's binding energies of gases were off from measurements by -0.1 to +0.1 eV for Sn, -1.2 to -0.3 eV for Ti, -1.1 to -0.3 eV for Cr, +0.3 to +0.4 eV for Fe and +0.2 to +0.9 eV for Co (at most 0.3%), and no other element was tested. A distance between such a line and another element's has that error too, and shifts between like compounds should be surer. On the molecules by which we chose the PAW files, r²SCAN's shifts differed on average from those of all-electron PySCF, whose whole core relaxes, by 0.15 eV for Al (6%; 6 molecules; 0.09 eV in the final-state part alone), 0.09 eV for Cl (3%; 7 molecules; 0.03 eV in the final-state part alone), 0.05 eV for C (1%; 10 molecules; 0.03 eV in the final-state part alone), 0.03 eV for O (2%; 8 molecules; 0.05 eV in the final-state part alone) and 0.18 eV for Si (7%; 6 molecules; 0.11 eV in the final-state part alone). In tests on a few insulators and semiconductors, a line moved by 0.03 eV on average and 0.16 at most with the holes twice as far apart, at the same coverage (21 holes, in PBEsol); by 0.03 eV on average and 0.10 at most with a thicker slab (9 holes, in PBEsol); by 0.01 eV on average and 0.08 at most with a finer k-mesh (15 holes, in PBEsol); by 0.03 eV on average and 0.13 at most with a cutoff of 600 eV and exact projectors (9 holes, in r²SCAN). Between our thin slabs of one compound, the distance of the substrate's own lines from each other varies by up to about 0.4 eV (0.7 in SrTiO₃). No shift of a surface species from a free molecule was checked against measurements, and such a one also has the error of the face's vacuum level. The lines are for this coverage, and include the field of the species in the other cells. In three PBEsol tests outside metals, a quarter of the coverage moved a line by 0.14 to 0.37 eV, or 14 to 27% of the species' change to the vacuum level. A line also depends on its structure: bonds 0.02 Å shorter moved one molecule's Hf 4f by 0.22 eV.", "substrate": {"about": "Its own lines are of a hole on one atom near the clean slab's middle, which is only 5 Å under its outermost atoms, moved by their initial-state shifts to the mean of that element's atoms there.", "binding_energy_eV": {"Si 2p3/2": {"r²SCAN": 108.69, "HSE06": 108.74, "PBEsol": 108.44}, "O 1s": {"r²SCAN": 538.0, "HSE06": 537.98, "PBEsol": 537.98}}, "electronic_permittivity_in_the_slab's_middle_in_r²SCAN": 2.5, "change_of_the_vacuum_level_from_the_clean_face's_in_r²SCAN_eV": 0.38}, "lines": [{"line": "Al 2p3/2", "atom": "Al1", "which_is": "Al in AlMe2Cl, bonded to 2 C and Cl, and to O of the surface", "atoms_like_it_with_itself": 1, "bond_lengths_ang": {"C": [1.95, 1.96], "Cl": [2.2], "surface O": [1.95]}, "height_over_the_clean_face's_outermost_heavy_atom_ang": 1.8, "binding_energy_eV": {"r²SCAN": 78.9, "HSE06": 78.85, "PBEsol": 78.76}, "shifts": [{"from": "free AlMe2Cl's Al bonded to 2 C and Cl", "eV": {"r²SCAN": -1.55, "HSE06": -1.58, "PBEsol": -1.61}, "initial-state_part_in_r²SCAN_eV": -0.71, "final-state_part_in_r²SCAN_eV": -0.84}], "in_r²SCAN": {"bader_charge_without_and_with_the_hole_e": [2.33, 2.46], "species'_gain_of_bader_electrons_with_the_hole": 0.13, "correction_for_the_hole's_images_already_included_eV": 2.62}}, {"line": "Cl 2p3/2", "atom": "Cl2", "which_is": "Cl in AlMe2Cl, bonded to Al", "atoms_like_it_with_itself": 1, "bond_lengths_ang": {"Al": [2.2]}, "hydrogen_bonds": ["accepted from O, 2.11 Å from the H"], "height_over_the_clean_face's_outermost_heavy_atom_ang": 1.9, "binding_energy_eV": {"r²SCAN": 204.26, "HSE06": 204.22, "PBEsol": 204.26}, "shifts": [{"from": "free AlMe2Cl's Cl bonded to Al", "eV": {"r²SCAN": -1.09, "HSE06": -1.1, "PBEsol": -1.11}, "initial-state_part_in_r²SCAN_eV": -0.22, "final-state_part_in_r²SCAN_eV": -0.87}], "in_r²SCAN": {"bader_charge_without_and_with_the_hole_e": [-0.81, 0.0], "species'_gain_of_bader_electrons_with_the_hole": 0.1, "correction_for_the_hole's_images_already_included_eV": 2.6}}, {"line": "C 1s", "atom": "C3", "which_is": "C in AlMe2Cl, bonded to 3 H and Al", "atoms_like_it_with_itself": 2, "bond_lengths_ang": {"H": [1.09, 1.09, 1.1], "Al": [1.95]}, "height_over_the_clean_face's_outermost_heavy_atom_ang": 2.7, "binding_energy_eV": {"r²SCAN": 288.53, "HSE06": 288.56, "PBEsol": 288.6}, "shifts": [{"from": "free AlMe2Cl's C bonded to 3 H and Al", "eV": {"r²SCAN": -1.38, "HSE06": -1.38, "PBEsol": -1.39}, "initial-state_part_in_r²SCAN_eV": -0.74, "final-state_part_in_r²SCAN_eV": -0.64}], "in_r²SCAN": {"bader_charge_without_and_with_the_hole_e": [-0.73, -1.37], "species'_gain_of_bader_electrons_with_the_hole": 0.06, "range_of_the_like_atoms'_initial-state_shifts_from_this_one_eV": [0.0, 0.17], "correction_for_the_hole's_images_already_included_eV": 2.7}}, {"line": "O 1s", "atom": "O4", "which_is": "surface O bonded to H and Si, and to Al of the species", "atoms_like_it_with_itself": 1, "bond_lengths_ang": {"H": [1.01], "Si": [1.65], "species Al": [1.95]}, "hydrogen_bonds": ["donated to O, 1.57 Å from the H"], "height_over_the_clean_face's_outermost_heavy_atom_ang": -0.1, "binding_energy_eV": {"r²SCAN": 538.97, "HSE06": 538.95, "PBEsol": 538.87}, "shifts": [{"from": "the substrate's own line", "eV": {"r²SCAN": 0.97, "HSE06": 0.96, "PBEsol": 0.89}, "initial-state_part_in_r²SCAN_eV": 0.85, "final-state_part_in_r²SCAN_eV": 0.12}], "in_r²SCAN": {"bader_charge_without_and_with_the_hole_e": [-1.58, -0.93], "correction_for_the_hole's_images_already_included_eV": 2.42}}], "agreement_of_the_functionals": {"shifts_whose_sign_they_agree_on": 4, "shifts_whose_sign_they_disagree_on": 0, "their_mean_span": "0.04 eV, or 4% of the shifts' mean size"}, "clean_face's_top_atoms'_binding_energies_in_r²SCAN_eV": ["O bonded to H and Si, 0.3 Å deep: 538.32", "O bonded to 2 Si, 1.5 Å deep: 538.17", "O bonded to 2 Si, 2.3 Å deep: 538.12"], "structure": {"about": "In Å, with z along the outward normal. The atoms with lines are numbered, and the rest of the species and the slab's nearest atoms follow.", "cell_ang": [[12.878, 0.0, 0.0], [-6.439, 11.153, 0.0], [0.0, 0.0, 24.0]], "atoms": ["Al1 0.00 0.00 0.00", "Cl2 1.66 -1.45 0.07", "C3 -1.61 -0.65 0.88", "O4 -0.42 -0.16 -1.90", "H -1.51 -0.65 1.97", "H -1.86 -1.67 0.59", "H -2.48 -0.02 0.65", "C 0.70 1.82 0.17", "H -0.09 2.55 0.39", "H 1.21 2.18 -0.73", "H 1.43 1.88 0.98", "H -0.62 -1.13 -2.09", "Si -0.84 1.13 -2.85", "H 2.76 -0.03 -1.03", "H 3.43 2.14 -1.85", "O -0.79 -2.70 -1.99", "O 0.51 1.87 -3.32", "O -1.76 2.11 -1.94", "O -1.64 0.70 -4.17", "H -1.73 -2.95 -1.96", "O 3.27 0.44 -1.72", "H -1.31 3.78 -1.93", "H 1.14 4.96 -1.77", "O 3.78 3.03 -2.08", "H -2.71 1.89 -1.90", "O -3.14 -1.21 -3.34", "O 2.09 5.17 -1.81", "O -0.87 4.63 -2.12", "Si 2.99 4.24 -2.80", "H 4.29 -2.66 -1.93", "O 1.47 -2.81 -3.34"]}, "run_times": ["the ground state of a slab in VASP, in PBEsol and then r²SCAN and then HSE06, with its answer to a field (157 atoms): 2,919 s on 16 vCPUs (AMD EPYC).", "a core hole of a slab in VASP, in PBEsol and then r²SCAN and then HSE06, 4 runs (157 atoms): 496 to 1,528 s each on 16 vCPUs (AMD EPYC, Intel Xeon)."]}